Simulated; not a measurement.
{"formula": "BaV2TeO8", "space_group": "C2/m", "property": "relaxed structure and formation energy", "method": {"name": "r²SCAN", "program": "dft", "known_error": "On oxides and halides in our tests, it missed measured formation enthalpies by 0.07 eV per atom and volumes by 1% on average. Its competing phases and elements may have used any of our builds. Put on one zero, their energies agreed within 0.13 meV per atom in nine of ten, but about one magnetic run in fifty ended in another state."}, "notes": ["A learned potential took the relaxation's first steps, and DFT finished it. No distortion of lower symmetry was looked for, except any that an order of spins or orbitals brings, so the crystal may be unstable against one.", "The values with spin–orbit coupling rest on a further run, with no atom moved. All the others leave it out.", "The hull is built from a list of measured and predicted phases of these elements, in the same method. Most of those were relaxed by a learned potential and then loosely by DFT, which in a few left the potential's cell as it was.", "In our tests the cohesive energies of 22 transition metals missed by 0.4 eV per atom on average, and a compound carries its elements' errors in proportion.", "A label such as O1 counts that element's sites, in the structure's order.", "The formation energy is relative to bcc Ba, bcc V, trigonal Te and O₂ molecules.", "The gap in r²SCAN is typically 20 to 30% too narrow, by our tests."], "structure": {"cell": {"a": 8.724, "b": 5.764, "c": 7.901, "beta": 93.76}, "sites": [["Ba", "2a", 0, 0, 0], ["V", "4i", 0.3766, 0, 0.7177], ["Te", "2c", 0, 0, 0.5], ["O", "4i", 0.2395, 0, 0.553], ["O", "4i", 0.3037, 0, 0.9058], ["O", "8j", 0.0133, 0.2479, 0.2973]], "relaxed_in": "r²SCAN", "before_relaxation": {"source": "a calculated one from the Alexandria database", "space_group": "C2/m", "cell": {"a": 9.023, "b": 5.852, "c": 7.972, "beta": 92.41}, "sites": [["Ba", "2a", 0, 0, 0], ["V", "4i", 0.3684, 0, 0.7173], ["Te", "2c", 0, 0, 0.5], ["O", "4i", 0.2319, 0, 0.5567], ["O", "4i", 0.2967, 0, 0.9092], ["O", "8j", 0.0225, 0.247, 0.299]]}}, "values": {"formation_energy_eV_per_atom": -2.342, "energy_above_hull_meV_per_atom": 63, "cohesive_energy_eV_per_atom": 5.37, "band_gap_eV": 1.78, "gap_is_direct": false, "least_direct_gap_eV": 2.14, "density_g_per_cm3": 4.14, "volume_Å3_per_atom": 16.52, "magnetic_order": "none", "formation_energy_with_spin_orbit_eV_per_atom": -2.335, "band_gap_with_spin_orbit_eV": 1.75, "least_direct_gap_with_spin_orbit_eV": 2.1, "dimensions_of_bonding": 3, "is_polar": false, "nearest_neighbours_Å": {"V–O": 1.65, "Te–O": 2.1, "Ba–O": 2.75}, "neighbours": {"Ba": "10 O (4 at 2.75, 2 at 2.80 and 4 at 3.41 Å)", "V": "4 O (1 at 1.65, 1 at 1.71 and 2 at 1.75 Å) [VO₄ tetrahedron]", "Te": "6 O (2 at 2.10 and 4 at 2.15 Å) [TeO₆ octahedron, angles 83 to 97°]", "O1": "1 V at 1.71 Å and 1 Te at 2.10 Å (V–O–Te 142°)", "O2": "1 V at 1.65 Å and 3 Ba (1 at 2.80 and 2 at 3.41 Å)", "O3": "1 V at 1.75 Å, 1 Te at 2.15 Å (V–O–Te 131°) and 1 Ba at 2.75 Å"}, "shortest_distances_of_other_pairs_Å": {"Ba–V": 3.76}, "lowest_mixture_of_other_formulas": [{"formula": "Ba2V4Te3O18", "space_group": "C2/c", "share_of_atoms": 0.75, "formation_energy_eV_per_atom": -2.259}, {"formula": "BaV2O6", "space_group": "C222", "share_of_atoms": 0.25, "formation_energy_eV_per_atom": -2.843, "structure_is_from": "the Materials Project"}], "energy_above_that_mixture_meV_per_atom": 63}, "measured": ["Measured on BaV2TeO8 (P21/c): volume 15.06 Å³/atom (293 K, diffraction)."], "notes_on_the_results": {"notes": ["Through its 10 O, Ba shares edges with 6 Ba, 4 V and 2 Te, and corners with 2 V. Through its 4 O, V shares edges with 2 Ba, and corners with 1 Ba and 3 Te. Through its 6 O, Te shares edges with 2 Ba, and corners with 6 V.", "Another structure of this formula, a measured one (COD 2014795) in space group P2_1/c, lies 60 meV per atom below the crystal. That structure has a formation energy of −2.402 eV per atom and 15.1 Å³ per atom, and is listed with 48 atoms in its primitive cell. On its own mesh of k-points, that structure's gap is 2.8 eV in r²SCAN.", "No moments survive from a start with parallel spins.", "The band gap is indirect, from Γ to the zone-boundary point k = (1, 0, 0). The least direct gap lies at a point near k = (0.92, 0, −0.33). Here k is in the reciprocal axes of the conventional cell."]}, "run_times": {"relaxation_and_ground_state": ["The learned potential PET-OMat, first guess at the structure, which DFT may not use (12 atoms): 9 s on 4 vCPUs (Intel Xeon).", "r²SCAN single point, 3 runs (12 atoms): from 6 s (36 k-points) to 22 s (48 k-points, spin-polarised) on 4 vCPUs, summing to 44 s.", "r²SCAN relaxation (12 atoms, 48 k-points, 7 steps): 18 s on 4 vCPUs (AMD EPYC).", "r²SCAN single point with band energies (12 atoms, 48 k-points, bands at 104 k-points): 15 s on 16 vCPUs (AMD EPYC).", "r²SCAN single point with band energies (12 atoms, 48 k-points, bands at 28 k-points): 11 s on 4 vCPUs (AMD EPYC).", "r²SCAN+SOC single point with band energies (12 atoms, 36 k-points, bands at 12 k-points): 8 s on 16 vCPUs (AMD EPYC).", "Together these used 12 vCPU-minutes."]}}